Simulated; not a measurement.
{"formula": "NH4BAsO4F", "space_group": "Cc", "property": "electric field gradients and quadrupole couplings", "method": {"name": "r²SCAN+rVV10", "program": "dft", "known_error": "In our tests on 74 crystals, 83 quadrupole couplings of various elements lay typically 10% from the measured ones, and within 25% four times in five, though small ones can be far off."}, "notes": ["The gradients are for atoms at rest. Vzz is the tensor's principal value of largest size. A coupling is the size of eQVzz/h, for the isotope's tabulated quadrupole moment Q (Stone, IAEA, INDC(NDS)-0833, 2021). A site's number counts its element's sites in the structure's order.", "Our tests had no ²H, and no ¹⁴N in a molecule. Where water or a CH₃, NH₃ or NH₄ group turns, a measured coupling is an average, and can be far smaller.", "The remaining notes are on the crystal's structure and ground state.", "The gap in r²SCAN+rVV10 is typically 20 to 30% too narrow, by our tests."], "caution": "Some of these results are doubtful; see the notes after them.", "structure": {"cell": {"a": 4.404, "b": 8.079, "c": 12.468, "beta": 90.14}, "sites": [["N", "4a", 0, 0.1487, 0], ["H", "4a", 0.013, 0.2666, 0.032], ["H", "4a", 0.198, 0.0863, 0.0164], ["H", "4a", 0.3227, 0.4144, 0.5357], ["H", "4a", 0.4634, 0.3455, 0.4193], ["B", "4a", 0.3899, 0.3399, 0.8052], ["As", "4a", 0.397, 0.0174, 0.7223], ["O", "4a", 0.0164, 0.4695, 0.0975], ["O", "4a", 0.1179, 0.1286, 0.2226], ["O", "4a", 0.1658, 0.4736, 0.8169], ["O", "4a", 0.2236, 0.1896, 0.7729], ["F", "4a", 0.0249, 0.1777, 0.4064]], "relaxed_in": "r²SCAN+rVV10", "starting_structure": "a calculated one from the Materials Project"}, "values": {"sites": {"N": {"Vzz_1e21_V_per_m2": 0.49, "asymmetry": 0.96, "isotope": "14N", "quadrupole_coupling_size_MHz": 0.243, "highest_NQR_line_MHz": 0.24}, "H1": {"Vzz_1e21_V_per_m2": 2.67, "asymmetry": 0.01, "isotope": "2H", "quadrupole_coupling_size_MHz": 0.185, "highest_NQR_line_MHz": 0.139}, "H2": {"Vzz_1e21_V_per_m2": 2.92, "asymmetry": 0.02, "isotope": "2H", "quadrupole_coupling_size_MHz": 0.202, "highest_NQR_line_MHz": 0.152}, "H3": {"Vzz_1e21_V_per_m2": 2.67, "asymmetry": 0.0, "isotope": "2H", "quadrupole_coupling_size_MHz": 0.185, "highest_NQR_line_MHz": 0.139}, "H4": {"Vzz_1e21_V_per_m2": 3.25, "asymmetry": 0.02, "isotope": "2H", "quadrupole_coupling_size_MHz": 0.225, "highest_NQR_line_MHz": 0.169}, "B": {"Vzz_1e21_V_per_m2": 0.076, "asymmetry": 0.97, "isotope": "11B", "quadrupole_coupling_size_MHz": 0.075, "highest_NQR_line_MHz": 0.043}, "As": {"Vzz_1e21_V_per_m2": -9.12, "asymmetry": 0.19, "Vzz_axis": "towards a neighbouring O", "isotope": "75As", "quadrupole_coupling_size_MHz": 68.6, "highest_NQR_line_MHz": 34.5}, "O1": {"Vzz_1e21_V_per_m2": 14.3, "asymmetry": 0.12, "isotope": "17O", "quadrupole_coupling_size_MHz": 8.88, "highest_NQR_line_MHz": 2.66}, "O2": {"Vzz_1e21_V_per_m2": 13.9, "asymmetry": 0.43, "isotope": "17O", "quadrupole_coupling_size_MHz": 8.62, "highest_NQR_line_MHz": 2.5}, "O3": {"Vzz_1e21_V_per_m2": 13.5, "asymmetry": 0.55, "isotope": "17O", "quadrupole_coupling_size_MHz": 8.37, "highest_NQR_line_MHz": 2.39}, "O4": {"Vzz_1e21_V_per_m2": 13.5, "asymmetry": 0.5, "isotope": "17O", "quadrupole_coupling_size_MHz": 8.36, "highest_NQR_line_MHz": 2.4}, "F": {"Vzz_1e21_V_per_m2": 14.6, "asymmetry": 0.06}}}, "ground_state": {"method": "r²SCAN+rVV10", "program": "dft", "energy_above_hull_meV_per_atom": 20, "magnetic_order": "none"}, "notes_on_the_results": {"notes": ["By Löwdin's projections, As's p orbital along the axis of Vzz holds 0.65 electrons, and the two across it 0.65 each on average. These counts move charge from anions to cations, so they compare only between sites with like neighbours, and to about 0.03 electron. In our tests an imbalance of under 0.2 electron followed the gradient poorly.", "Where the asymmetry is near 1, Vzz's sign and axis say little."]}, "run_times": {"this_property": ["r²SCAN+rVV10 single point with electric field gradients (24 atoms, 192 k-points): 14 s on 16 vCPUs (AMD EPYC).", "r²SCAN+rVV10 single point (24 atoms, 192 k-points): 19 s on 16 vCPUs (AMD EPYC).", "Together these used 8.8 vCPU-minutes."]}}